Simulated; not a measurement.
{"material": "amorphous Zr₀.₆Hf₀.₄O₂ on Si", "family": "amorphous insulators on silicon, germanium and other cubic channels", "design": {"channel": "Si", "host": "Zr", "guest": "Hf", "share": 0.4, "nitrogen": 0}, "what": "one periodic stack of amorphous Zr₀.₆Hf₀.₄O₂ and Si(001), with two interfaces", "formula": "Hf14Zr21O86Si88", "method": "A stack is periodic, with two abrupt interfaces on Si(001), and has no native oxide, interlayer, hydrogen or fixed charge. The insulator has just enough extra anions to take the electrons of the faces' cut bonds. The insulator was melted and quenched between the faces by the learned potential PET-MAD, with every mass set to 25 u, under restraints that keep the channel whole, its back bonds free of anions, the anions apart and the film unpolarised. Then r²SCAN relaxed it for up to about eight steps at one k-point, with the channel's inner planes held, and lined up the two sides by the potentials at their atoms. The insulator's edges are medians over 6 cells of the glass alone, which PET-MAD quenched and r²SCAN relaxed. They are from PBE0 with 1/ε∞ of exact exchange, in one snapshot of PET-MAD's zero-point and 300 K vibrations. The channel's edges are HSE06's at r²SCAN's lattice, with the valence edge raised as spin–orbit coupling raises r²SCAN's. The code is our DFT code, but for the channel's lattice and spin–orbit shift and the glass's ε∞, which are VASP's.", "check_against_measurements": {"summary": "This method failed its check, against internal photoemission from one group on 12 channels and photoemission from seven groups on silicon. Between channels, a change in the insulator's conduction edge over the channel's valence edge was 0.68 eV off (root mean square), where 0.5 was allowed and predicting no change gives 0.70. A change of insulator was 0.69 eV off for electrons, against 0.64, and 0.87 for holes, against 0.92. Without silica, both were about twice as far off as predicting no change. Against internal photoemission, the conduction edges of insulators other than silica lay 0.5 eV too low on silicon, on average, and 0.5 eV too high on germanium. Barriers for holes were 0.7 eV too high on average, and Al₂O₃'s and HfO₂'s on silicon 0.9 to 2.3 eV too high. Nine of the alloy channels weren't compared, SiGe among them. The channel's gap, which the barrier for electrons subtracts, is unchecked, as are the density, the permittivity and the bonds.", "properties": {}}, "caveats": ["The potential feels no long-range field, and it sets where the ions near the interface end up, and so the interface's dipole. Melting eight pairs again in r²SCAN moved their mean barriers by up to 0.7 eV, and the standard errors leave that out.", "A stack has a gap if r²SCAN gives it over 0.3 eV at its one k-point. The others are averaged in, and the mean is unsound if they are the majority.", "By our own rule, a cell is partly crystallised if its cations' strongest Bragg peak is over half a perfect crystal's. Glassy ones have 0.15 to 0.4 of it, and some lie between.", "The hybrid's gaps of these glasses can miss those of real films by about 2 eV either way. Silica's is 9.9 eV against a measured 8.9 (Afanas'ev and Stesmans, 2000)."], "why_null": "On silicon, melts by this potential put the conduction edges of Al₂O₃, AlN and ZrO₂ 0.9 to 1.7 eV below those from internal photoemission, so such melts' barriers are left null where the cations are mostly Al or mostly Zr.", "against_photoemission": "This very pair wasn't compared. In the check's ZrO₂ on Si, the insulator's conduction edge over the channel's valence edge is 0.57 eV below the median of 3 series of measurements (whose values span 1.0 eV), and the barrier for holes is 0.30 eV above the median of 3 series of measurements (whose values span 0.6 eV). This design may miss by another amount.", "this_stack": {"electron_barrier_ev": null, "hole_barrier_ev": null, "r2scan_gap_at_one_k_point_ev": 1.289}, "mean_of_all_stacks": {"electron_barrier_ev": null, "hole_barrier_ev": null, "percent_with_a_gap": 100.0}, "partly_crystallised": false, "strongest_bragg_peak_of_the_cations": 0.267, "mean_atom_of_the_channel_faces": {"bonds_to_insulator_anions": 2.0, "bonds_to_insulator_cations": 0.0, "bonds_along_the_face": 0.0, "share_with_under_four_bonds": 0.0}, "largest_force_left_ev_angstrom": 0.069, "quench_ps": 13.8, "structure_from_learned_potential": {"lattice_angstrom": [[10.88, 0.0, 0.0], [0.0, 10.88, 0.0], [0.0, 0.0, 29.338]], "sites_fractional": [["Si", 0.022, 0.0178, 0.4668], ["Si", 0.2244, 0.2281, 0.4655], ["Si", 0.0264, 0.5275, 0.4635], ["Si", 0.2332, 0.7391, 0.4582], ["Si", 0.5254, 0.0286, 0.4658], ["Si", 0.7344, 0.2391, 0.4589], ["Si", 0.5355, 0.51, 0.4632], ["Si", 0.7211, 0.7347, 0.4672], ["Si", 0.1231, 0.3737, 0.4188], ["Si", 0.3737, 0.1267, 0.4201], ["Si", 0.1246, 0.8822, 0.4157], ["Si", 0.3812, 0.6195, 0.42], ["Si", 0.6317, 0.3778, 0.412], ["Si", 0.881, 0.1241, 0.4189], ["Si", 0.6218, 0.8772, 0.4193], ["Si", 0.8732, 0.6314, 0.421], ["Si", 0.9993, 0.2511, 0.3713], ["Si", 0.2539, 0.0031, 0.3709], ["Si", 0.9975, 0.7531, 0.3717], ["Si", 0.2524, 0.4979, 0.3724], ["Si", 0.497, 0.2509, 0.371], ["Si", 0.7523, 0.9991, 0.3725], ["Si", 0.4995, 0.7497, 0.3722], ["Si", 0.7572, 0.5067, 0.3702], ["Si", 0.125, 0.125, 0.3245], ["Si", 0.375, 0.375, 0.3245], ["Si", 0.125, 0.625, 0.3245], ["Si", 0.375, 0.875, 0.3245], ["Si", 0.625, 0.125, 0.3245], ["Si", 0.875, 0.375, 0.3245], ["Si", 0.625, 0.625, 0.3245], ["Si", 0.875, 0.875, 0.3245], ["Si", 0.0, 0.0, 0.2781], ["Si", 0.25, 0.25, 0.2781], ["Si", 0.0, 0.5, 0.2781], ["Si", 0.25, 0.75, 0.2781], ["Si", 0.5, 0.0, 0.2781], ["Si", 0.75, 0.25, 0.2781], ["Si", 0.5, 0.5, 0.2781], ["Si", 0.75, 0.75, 0.2781], ["Si", 0.125, 0.375, 0.2318], ["Si", 0.375, 0.125, 0.2318], ["Si", 0.125, 0.875, 0.2318], ["Si", 0.375, 0.625, 0.2318], ["Si", 0.625, 0.375, 0.2318], ["Si", 0.875, 0.125, 0.2318], ["Si", 0.625, 0.875, 0.2318], ["Si", 0.875, 0.625, 0.2318], ["Si", 0.0, 0.25, 0.1854], ["Si", 0.25, 0.0, 0.1854], ["Si", 0.0, 0.75, 0.1854], ["Si", 0.25, 0.5, 0.1854], ["Si", 0.5, 0.25, 0.1854], ["Si", 0.75, 0.0, 0.1854], ["Si", 0.5, 0.75, 0.1854], ["Si", 0.75, 0.5, 0.1854], ["Si", 0.125, 0.125, 0.1391], ["Si", 0.375, 0.375, 0.1391], ["Si", 0.125, 0.625, 0.1391], ["Si", 0.375, 0.875, 0.1391], ["Si", 0.625, 0.125, 0.1391], ["Si", 0.875, 0.375, 0.1391], ["Si", 0.625, 0.625, 0.1391], ["Si", 0.875, 0.875, 0.1391], ["Si", 0.0036, 0.0002, 0.0894], ["Si", 0.25, 0.2474, 0.0895], ["Si", 0.0078, 0.4914, 0.0933], ["Si", 0.2525, 0.7532, 0.0921], ["Si", 0.5032, 0.9959, 0.0925], ["Si", 0.7534, 0.2457, 0.0927], ["Si", 0.5002, 0.4995, 0.0924], ["Si", 0.7521, 0.7496, 0.0925], ["Si", 0.1234, 0.3688, 0.0402], ["Si", 0.3794, 0.1179, 0.0452], ["Si", 0.1335, 0.8771, 0.0424], ["Si", 0.3824, 0.6311, 0.0461], ["Si", 0.6226, 0.3678, 0.0483], ["Si", 0.8792, 0.1274, 0.0424], ["Si", 0.6306, 0.8739, 0.0445], ["Si", 0.8861, 0.6238, 0.0511], ["Si", 0.9648, 0.2751, 0.9891], ["Si", 0.2838, 0.9771, 0.9943], ["Si", 0.0263, 0.7239, 0.0019], ["Si", 0.2357, 0.5258, 0.0033], ["Si", 0.5232, 0.222, 0.9996], ["Si", 0.7344, 0.0196, 0.9986], ["Si", 0.4929, 0.7683, 0.9955], ["Si", 0.7687, 0.4844, 0.0104], ["Zr", 0.6809, 0.3715, 0.5612], ["O", 0.0667, 0.2662, 0.6945], ["O", 0.1303, 0.623, 0.9855], ["O", 0.2996, 0.2698, 0.8773], ["Zr", 0.1542, 0.3942, 0.6592], ["O", 0.2537, 0.1185, 0.6682], ["O", 0.5085, 0.4734, 0.7993], ["O", 0.2228, 0.025, 0.8337], ["O", 0.823, 0.6907, 0.8797], ["O", 0.0199, 0.4393, 0.6162], ["O", 0.3171, 0.4797, 0.9605], ["Hf", 0.8455, 0.9112, 0.5623], ["O", 0.1692, 0.8233, 0.6937], ["O", 0.5038, 0.0141, 0.9043], ["Zr", 0.328, 0.0848, 0.8849], ["O", 0.3131, 0.3303, 0.699], ["Hf", 0.3541, 0.9123, 0.7954], ["O", 0.1247, 0.1223, 0.4815], ["Zr", 0.2863, 0.7312, 0.5678], ["O", 0.9914, 0.4967, 0.5155], ["O", 0.1293, 0.6352, 0.4687], ["O", 0.6657, 0.6797, 0.646], ["O", 0.9037, 0.8589, 0.7896], ["Hf", 0.2246, 0.179, 0.7348], ["O", 0.6588, 0.0833, 0.6504], ["Hf", 0.8722, 0.8572, 0.9075], ["O", 0.7613, 0.0791, 0.5689], ["O", 0.6632, 0.877, 0.5988], ["O", 0.6991, 0.0731, 0.7893], ["O", 0.5504, 0.7347, 0.9432], ["Zr", 0.9378, 0.5663, 0.8404], ["O", 0.4324, 0.0378, 0.6224], ["Hf", 0.68, 0.3981, 0.8208], ["O", 0.574, 0.6699, 0.8545], ["O", 0.718, 0.9577, 0.7175], ["Zr", 0.6497, 0.1392, 0.7235], ["O", 0.4983, 0.9935, 0.5189], ["O", 0.5171, 0.5463, 0.7178], ["O", 0.468, 0.731, 0.5751], ["Zr", 0.9523, 0.2314, 0.7575], ["O", 0.6227, 0.6248, 0.4826], ["O", 0.1089, 0.6772, 0.5941], ["O", 0.3002, 0.9973, 0.7403], ["Zr", 0.403, 0.3989, 0.9107], ["O", 0.3093, 0.5174, 0.8663], ["O", 0.4657, 0.8511, 0.6845], ["Zr", 0.8273, 0.1434, 0.6351], ["O", 0.4654, 0.2624, 0.951], ["O", 0.865, 0.3877, 0.9867], ["O", 0.2525, 0.0385, 0.945], ["Zr", 0.6821, 0.581, 0.9047], ["O", 0.369, 0.7169, 0.7814], ["Hf", 0.2422, 0.6758, 0.8396], ["O", 0.7804, 0.9663, 0.9501], ["O", 0.4684, 0.1539, 0.7151], ["Zr", 0.2163, 0.3867, 0.8228], ["O", 0.6263, 0.2915, 0.7667], ["Zr", 0.1285, 0.6763, 0.7367], ["O", 0.6803, 0.7396, 0.7365], ["Hf", 0.8309, 0.6241, 0.7318], ["O", 0.6328, 0.1255, 0.9865], ["O", 0.5223, 0.4284, 0.5103], ["O", 0.5248, 0.2429, 0.5811], ["O", 0.3843, 0.8675, 0.9822], ["Zr", 0.3745, 0.3943, 0.5545], ["O", 0.5434, 0.8531, 0.801], ["Zr", 0.5702, 0.0526, 0.5776], ["O", 0.1125, 0.3063, 0.7746], ["O", 0.8257, 0.1938, 0.7038], ["O", 0.3492, 0.8264, 0.8649], ["O", 0.706, 0.9172, 0.8619], ["Zr", 0.7286, 0.8903, 0.7833], ["O", 0.2944, 0.5501, 0.5537], ["Hf", 0.5419, 0.6519, 0.7811], ["O", 0.632, 0.1339, 0.4719], ["O", 0.998, 0.9416, 0.8759], ["O", 0.7848, 0.4863, 0.6948], ["O", 0.2847, 0.2929, 0.5097], ["O", 0.56, 0.496, 0.5977], ["O", 0.336, 0.2815, 0.7837], ["O", 0.074, 0.6647, 0.8637], ["Hf", 0.6352, 0.8531, 0.6698], ["O", 0.7445, 0.7885, 0.5195], ["Hf", 0.6226, 0.4985, 0.6649], ["O", 0.2234, 0.8728, 0.6128], ["Hf", 0.3091, 0.9413, 0.6704], ["O", 0.7674, 0.3092, 0.506], ["O", 0.1669, 0.8169, 0.7939], ["Zr", 0.6211, 0.0853, 0.8535], ["O", 0.2964, 0.3328, 0.6133], ["O", 0.7396, 0.5687, 0.7947], ["O", 0.2723, 0.8001, 0.5065], ["O", 0.0445, 0.4066, 0.8568], ["Hf", 0.4142, 0.2167, 0.6486], ["Hf", 0.9602, 0.5659, 0.5759], ["O", 0.5723, 0.4386, 0.8855], ["O", 0.8568, 0.3511, 0.799], ["Zr", 0.5257, 0.8308, 0.8837], ["Zr", 0.463, 0.3646, 0.7427], ["O", 0.9388, 0.9742, 0.6217], ["O", 0.781, 0.3052, 0.6117], ["O", 0.9598, 0.9549, 0.5118], ["O", 0.8928, 0.7485, 0.5933], ["O", 0.2013, 0.5508, 0.789], ["O", 0.9582, 0.7761, 0.9576], ["O", 0.6986, 0.5581, 0.9701], ["O", 0.1733, 0.5522, 0.6919], ["O", 0.4514, 0.0702, 0.8251], ["O", 0.7168, 0.2381, 0.8638], ["O", 0.9585, 0.1451, 0.8261], ["Zr", 0.046, 0.8108, 0.6378], ["Zr", 0.9126, 0.275, 0.8708], ["O", 0.9763, 0.601, 0.7724], ["O", 0.7723, 0.5391, 0.5655], ["O", 0.9736, 0.236, 0.9353], ["O", 0.9608, 0.714, 0.6928], ["Zr", 0.6409, 0.6845, 0.5759], ["Hf", 0.0476, 0.9672, 0.8115], ["O", 0.0641, 0.076, 0.7528], ["O", 0.5546, 0.3302, 0.6751], ["O", 0.809, 0.4556, 0.8768]]}, "structure_after_r2scan": {"lattice_angstrom": [[10.88, 0.0, 0.0], [0.0, 10.88, 0.0], [0.0, 0.0, 29.338]], "sites_fractional": [["Si", 0.0197, 0.0193, 0.4664], ["Si", 0.2218, 0.2281, 0.4653], ["Si", 0.0231, 0.5289, 0.4638], ["Si", 0.2297, 0.7385, 0.4586], ["Si", 0.5231, 0.0285, 0.4656], ["Si", 0.7298, 0.2396, 0.4598], ["Si", 0.5323, 0.5113, 0.4633], ["Si", 0.7186, 0.7343, 0.467], ["Si", 0.1208, 0.3749, 0.4194], ["Si", 0.3714, 0.1265, 0.4204], ["Si", 0.1223, 0.8819, 0.4161], ["Si", 0.3781, 0.6202, 0.4205], ["Si", 0.6288, 0.3781, 0.4125], ["Si", 0.8776, 0.1257, 0.4197], ["Si", 0.6207, 0.8779, 0.4195], ["Si", 0.8708, 0.6307, 0.4212], ["Si", 0.9984, 0.2509, 0.3714], ["Si", 0.2525, 0.0021, 0.3709], ["Si", 0.9965, 0.7522, 0.3716], ["Si", 0.2511, 0.4975, 0.3724], ["Si", 0.4957, 0.2498, 0.371], ["Si", 0.7518, 0.9995, 0.3723], ["Si", 0.4987, 0.7489, 0.3722], ["Si", 0.7554, 0.5052, 0.3701], ["Si", 0.125, 0.125, 0.3245], ["Si", 0.375, 0.375, 0.3245], ["Si", 0.125, 0.625, 0.3245], ["Si", 0.375, 0.875, 0.3245], ["Si", 0.625, 0.125, 0.3245], ["Si", 0.875, 0.375, 0.3245], ["Si", 0.625, 0.625, 0.3245], ["Si", 0.875, 0.875, 0.3245], ["Si", 0.0, 0.0, 0.2781], ["Si", 0.25, 0.25, 0.2781], ["Si", 0.0, 0.5, 0.2781], ["Si", 0.25, 0.75, 0.2781], ["Si", 0.5, 0.0, 0.2781], ["Si", 0.75, 0.25, 0.2781], ["Si", 0.5, 0.5, 0.2781], ["Si", 0.75, 0.75, 0.2781], ["Si", 0.125, 0.375, 0.2318], ["Si", 0.375, 0.125, 0.2318], ["Si", 0.125, 0.875, 0.2318], ["Si", 0.375, 0.625, 0.2318], ["Si", 0.625, 0.375, 0.2318], ["Si", 0.875, 0.125, 0.2318], ["Si", 0.625, 0.875, 0.2318], ["Si", 0.875, 0.625, 0.2318], ["Si", 0.0, 0.25, 0.1854], ["Si", 0.25, 0.0, 0.1854], ["Si", 0.0, 0.75, 0.1854], ["Si", 0.25, 0.5, 0.1854], ["Si", 0.5, 0.25, 0.1854], ["Si", 0.75, 0.0, 0.1854], ["Si", 0.5, 0.75, 0.1854], ["Si", 0.75, 0.5, 0.1854], ["Si", 0.125, 0.125, 0.1391], ["Si", 0.375, 0.375, 0.1391], ["Si", 0.125, 0.625, 0.1391], ["Si", 0.375, 0.875, 0.1391], ["Si", 0.625, 0.125, 0.1391], ["Si", 0.875, 0.375, 0.1391], ["Si", 0.625, 0.625, 0.1391], ["Si", 0.875, 0.875, 0.1391], ["Si", 0.0024, 0.0008, 0.0899], ["Si", 0.2489, 0.2479, 0.0897], ["Si", 0.006, 0.492, 0.093], ["Si", 0.2519, 0.7533, 0.0925], ["Si", 0.5021, 0.9962, 0.0927], ["Si", 0.7522, 0.2462, 0.0925], ["Si", 0.5002, 0.499, 0.0927], ["Si", 0.7514, 0.7498, 0.0926], ["Si", 0.1213, 0.3679, 0.0399], ["Si", 0.3771, 0.1178, 0.0453], ["Si", 0.1302, 0.8763, 0.0431], ["Si", 0.3804, 0.6292, 0.0466], ["Si", 0.6203, 0.3676, 0.0477], ["Si", 0.8774, 0.1263, 0.0422], ["Si", 0.6281, 0.8731, 0.0446], ["Si", 0.8829, 0.6236, 0.0505], ["Si", 0.9617, 0.2743, 0.9897], ["Si", 0.2798, 0.9756, 0.9959], ["Si", 0.0245, 0.7233, 0.0024], ["Si", 0.2331, 0.5258, 0.004], ["Si", 0.5211, 0.2205, 0.9999], ["Si", 0.7307, 0.0191, 0.9992], ["Si", 0.4875, 0.768, 0.9971], ["Si", 0.7666, 0.4835, 0.01], ["Zr", 0.6755, 0.3719, 0.5615], ["O", 0.0581, 0.2655, 0.6952], ["O", 0.1289, 0.6235, 0.9856], ["O", 0.2923, 0.2665, 0.8775], ["Zr", 0.1457, 0.3929, 0.6594], ["O", 0.246, 0.117, 0.6683], ["O", 0.4988, 0.4697, 0.7993], ["O", 0.213, 0.0222, 0.8341], ["O", 0.8163, 0.6877, 0.8803], ["O", 0.0109, 0.4378, 0.6164], ["O", 0.3142, 0.4802, 0.9608], ["Hf", 0.8421, 0.9128, 0.5616], ["O", 0.1666, 0.8195, 0.694], ["O", 0.4925, 0.0108, 0.9057], ["Zr", 0.3171, 0.0812, 0.8861], ["O", 0.3034, 0.3284, 0.6991], ["Hf", 0.3448, 0.9094, 0.7962], ["O", 0.1222, 0.1229, 0.4822], ["Zr", 0.2792, 0.7316, 0.568], ["O", 0.9841, 0.4983, 0.516], ["O", 0.1256, 0.6365, 0.4717], ["O", 0.6564, 0.6815, 0.6456], ["O", 0.8926, 0.8582, 0.7912], ["Hf", 0.217, 0.1763, 0.7351], ["O", 0.6539, 0.0752, 0.6511], ["Hf", 0.8666, 0.8537, 0.9085], ["O", 0.7548, 0.0781, 0.5692], ["O", 0.658, 0.8764, 0.5977], ["O", 0.6807, 0.0695, 0.7904], ["O", 0.5433, 0.732, 0.9443], ["Zr", 0.932, 0.5641, 0.8409], ["O", 0.426, 0.0386, 0.6222], ["Hf", 0.6722, 0.3953, 0.8199], ["O", 0.5642, 0.6676, 0.8551], ["O", 0.7108, 0.9549, 0.719], ["Zr", 0.6413, 0.1355, 0.7241], ["O", 0.494, 0.9897, 0.5186], ["O", 0.5071, 0.5454, 0.7177], ["O", 0.4605, 0.7325, 0.5769], ["Zr", 0.9449, 0.2286, 0.7573], ["O", 0.619, 0.626, 0.4842], ["O", 0.1052, 0.6741, 0.5966], ["O", 0.2947, 0.9955, 0.7407], ["Zr", 0.3962, 0.3959, 0.9113], ["O", 0.301, 0.5142, 0.8668], ["O", 0.462, 0.8534, 0.6842], ["Zr", 0.8217, 0.1415, 0.6356], ["O", 0.4599, 0.2604, 0.9514], ["O", 0.8631, 0.3878, 0.9861], ["O", 0.2442, 0.036, 0.9465], ["Zr", 0.6751, 0.5771, 0.9044], ["O", 0.3588, 0.7126, 0.7822], ["Hf", 0.2342, 0.6721, 0.8407], ["O", 0.7751, 0.9632, 0.9507], ["O", 0.461, 0.1541, 0.7143], ["Zr", 0.2095, 0.3833, 0.823], ["O", 0.6193, 0.2904, 0.7657], ["Zr", 0.1196, 0.6759, 0.7375], ["O", 0.6716, 0.738, 0.7373], ["Hf", 0.8222, 0.6252, 0.732], ["O", 0.6314, 0.1261, 0.9855], ["O", 0.5179, 0.4288, 0.5103], ["O", 0.5189, 0.2423, 0.5813], ["O", 0.3792, 0.8661, 0.9825], ["Zr", 0.3692, 0.396, 0.5543], ["O", 0.5328, 0.8486, 0.8012], ["Zr", 0.5636, 0.0527, 0.5768], ["O", 0.1059, 0.3005, 0.7757], ["O", 0.8169, 0.1897, 0.7045], ["O", 0.3396, 0.8228, 0.8657], ["O", 0.6949, 0.9143, 0.8631], ["Zr", 0.7166, 0.8878, 0.7845], ["O", 0.2885, 0.5514, 0.5531], ["Hf", 0.5323, 0.6482, 0.7811], ["O", 0.6271, 0.1359, 0.4748], ["O", 0.9896, 0.9415, 0.8766], ["O", 0.7741, 0.4894, 0.6945], ["O", 0.2815, 0.2925, 0.5101], ["O", 0.5505, 0.4962, 0.5974], ["O", 0.3295, 0.2779, 0.7835], ["O", 0.0664, 0.6632, 0.8649], ["Hf", 0.6306, 0.8567, 0.6688], ["O", 0.7426, 0.7888, 0.5194], ["Hf", 0.6122, 0.5007, 0.6644], ["O", 0.2153, 0.874, 0.613], ["Hf", 0.3036, 0.9407, 0.6703], ["O", 0.7637, 0.3108, 0.5069], ["O", 0.1574, 0.8145, 0.7944], ["Zr", 0.6117, 0.0828, 0.8559], ["O", 0.2892, 0.3343, 0.6133], ["O", 0.7283, 0.5655, 0.7943], ["O", 0.2698, 0.8008, 0.5069], ["O", 0.0371, 0.4036, 0.8567], ["Hf", 0.4055, 0.2171, 0.6479], ["Hf", 0.9548, 0.5661, 0.5763], ["O", 0.5657, 0.4343, 0.8852], ["O", 0.8499, 0.3484, 0.7988], ["Zr", 0.516, 0.8272, 0.8854], ["Zr", 0.4549, 0.362, 0.7421], ["O", 0.932, 0.9749, 0.6221], ["O", 0.7707, 0.3022, 0.6127], ["O", 0.9571, 0.9567, 0.5118], ["O", 0.8915, 0.7501, 0.5929], ["O", 0.1901, 0.5483, 0.7902], ["O", 0.9572, 0.7766, 0.9578], ["O", 0.6958, 0.5566, 0.9695], ["O", 0.1619, 0.5491, 0.6932], ["O", 0.4416, 0.0641, 0.8269], ["O", 0.7097, 0.2354, 0.8635], ["O", 0.9479, 0.1422, 0.8258], ["Zr", 0.0409, 0.8108, 0.6381], ["Zr", 0.9046, 0.2727, 0.8713], ["O", 0.9663, 0.6012, 0.773], ["O", 0.7665, 0.539, 0.5686], ["O", 0.9687, 0.2343, 0.9354], ["O", 0.953, 0.716, 0.6938], ["Zr", 0.6332, 0.6865, 0.5749], ["Hf", 0.0376, 0.9653, 0.8122], ["O", 0.0571, 0.0725, 0.7529], ["O", 0.544, 0.3319, 0.6744], ["O", 0.8026, 0.4528, 0.8762]]}, "definitions": "The barrier for holes is the channel's valence edge less the insulator's, and that for electrons is the insulator's conduction edge less the channel's. By our own rule, the glass's valence edge passes over one filled level for every 20 anions, which in oxides usually puts it 0.2 to 0.7 eV under the highest, and with nitrogen can put it further. Its conduction edge passes over up to as many empty levels that are spread over fewer than ten atoms.", "run_times": ["r²SCAN and HSE06 on the channel's crystal in our DFT code (8 atoms): 26 s on 16 vCPUs (Intel Xeon).", "melt, quench and vibrations of the glass with PET-MAD, 6 runs (99 atoms): 1,718 to 1,877 s each on 4 vCPUs (AMD EPYC).", "r²SCAN relaxation of the glass in our DFT code, 6 runs (99 atoms): 141 to 843 s each on 16 vCPUs (AMD EPYC, Intel Xeon).", "levels of the glass in our DFT code, once with HSE06 and twice with dielectric-dependent PBE0, 6 runs (99 atoms): 269 to 452 s each on 16 vCPUs (AMD EPYC).", "melt and quench of the insulator on the channel with PET-MAD, 10 runs (209 atoms): 572 to 1,321 s each on 16 vCPUs (AMD EPYC, Intel Xeon).", "r²SCAN relaxation of the stack in our DFT code, 10 runs (209 atoms): 107 to 210 s each on 16 vCPUs (AMD EPYC, Intel Xeon)."]}